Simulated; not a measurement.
{"formula": "Ba2MnNbO6", "space_group": "Pnma", "property": "refractive index and optical absorption", "method": {"name": "r²SCAN+U by independent particles, moved to HSE06's gap, without excitons, local fields, phonons or spin–orbit coupling", "program": "dft", "known_error": "We have no test on magnets, and in our tests on 54 other crystals with direct gaps over 1.2 eV, it missed the refractive index measured below the gap by 3% on average."}, "notes": ["In a magnet one shift for all transitions is crude, and those within an ion's own shell, which colour many such crystals, are missing.", "The onsets share the error of HSE06's gap. In our tests on 44 magnetic insulators of 3d metals, HSE06 missed the measured gap, mostly an edge of absorption, by 0.7 eV on average, and was usually too wide.", "The remaining notes are on the crystal's structure and ground state.", "In our tests on oxides, the gap in r²SCAN with a U missed measured ones by 0.5 eV on average, and was about as often too wide as too narrow.", "r²SCAN+U can choose the wrong magnetic order, or give one to a crystal that really has none."], "caution": "The crystal's structure or ground state is in some doubt; see the notes after the results.", "values": {"refractive_index_at_long_wavelengths": 2.22, "electronic_permittivity": 4.93, "refractive_index_at_589_nm": 2.33, "refractive_index_at_589_nm_by_polarisation": {"along a": 2.35, "along b": 2.31, "along c": 2.32}, "birefringence_at_long_wavelengths": 0.028, "birefringence_at_589_nm": 0.039, "abbe_number": 12, "onset_of_direct_absorption_at_1_per_μm_eV": 3.03, "onset_above_band_gap_eV": 0.29, "onset_of_direct_absorption_at_10_per_μm_eV": 3.16, "direct_absorption_at_589_nm_per_μm": 0, "efficiency_of_an_ideal_solar_cell_0.5_μm_thick_by_direct_absorption_percent": 3.8}, "structure": {"cell": {"a": 11.614, "b": 7.953, "c": 5.829}, "sites": [["Ba", "8d", 0.1251, 0.0005, 0.2364], ["Mn", "4c", 0.3738, 0.25, 0.237], ["Nb", "4c", 0.125, 0.25, 0.734], ["O", "4c", 0.0012, 0.25, 0.4817], ["O", "4c", 0.008, 0.25, 0.9663], ["O", "4c", 0.2465, 0.25, 0.9566], ["O", "4c", 0.2502, 0.25, 0.4709], ["O", "8d", 0.1258, 0.5029, 0.7299]], "relaxed_in": "r²SCAN+U (U = 1.7 eV on Mn)", "starting_structure": "a calculated one from the Alexandria database"}, "ground_state": {"method": "r²SCAN+U", "program": "dft", "energy_above_hull_meV_per_atom": 1, "magnetic_order": "antiferromagnetic"}, "notes_on_the_results": {"notes": ["Every transition is moved up by 1.41 eV, which makes the least direct gap 3.01 eV, as in HSE06. The band gap in HSE06 is 2.74 eV, and without phonons nothing is absorbed between the two.", "The transition across r²SCAN+U's least direct gap, at Γ, is forbidden or nearly so: its Kane energy 2|p|²/m is under 0.01 eV. The first transition at that point whose mean Kane energy is 1 eV or more lies 1.72 eV higher.", "Some polarisation reaches 1 per μm at 3.01 eV, and at 3.12 eV all of them do, a spread of 0.11 eV. By axis, it is first reached at 3.01 eV along a, 3.12 eV along b and 3.02 eV along c.", "Up to 10 eV, the mean ε₂, smoothed by 0.1 eV, has peaks of 3.7 at 3.4 eV, 1.3 at 4.5 eV and 7.6 at 6.5 eV.", "Sunlight (AM1.5G) offers 3.6 mA/cm² above the band gap of 2.74 eV, of which a film 500 nm thick on a mirror, with no reflection at its front, absorbs 1.7 by direct transitions. With only the radiative loss of a perfect absorber with that gap, a film's efficiency would be 3.8%.", "The remaining notes are on the crystal's structure and ground state.", "In rougher runs, whose k-points may differ, another magnetic order lies only 2.8 meV per Mn above the one that is given, and has a gap in r²SCAN+U that is about 0.4 eV wider."]}, "run_times": {"this_property": ["HSE06 single point with band energies (40 atoms, 18 k-points, bands at 8 k-points, spin-polarised): 3.8 min on 32 vCPUs (Intel Xeon).", "r²SCAN+U single point with independent-particle optics (40 atoms, 80 k-points, 40-point k-mesh for the optics, 365 bands, k·p interpolation between the k-points, spin-polarised): 6.6 min on 16 vCPUs (Intel Xeon).", "r²SCAN+U single point with independent-particle optics (40 atoms, 80 k-points, 1 k-point for the optics, 136 empty bands, spin-polarised): 7.2 min on 16 vCPUs (Intel Xeon).", "Together these used 5.7 vCPU-hours."]}}